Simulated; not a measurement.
{"step": "Zn(C2H5)* → Zn* + C2H5*", "face": "Ru(0001)", "about": "Part of a network of reactions for the thermal atomic layer deposition of Ru on itself. The slab was cut from the crystal at rev-vdW-DF2's lattice (a = 2.711, c = 4.276 Å), and is 6.4 Å thick, with its lowest 50% of atoms held. In rev-vdW-DF2's tests of this slab with Cl, CO and an adatom, a finer k-mesh than the energies' moved an energy of adsorption by up to 0.01 eV (0.5%), a wider cell (where the site was the same) by 0.01 eV (0.6%), and more held layers by 0.07 eV (3.3%), where the percentages are of those energies' mean size.", "method": "Plane-wave PAW DFT in our DFT code. rev-vdW-DF2 made the structures and vibrations, from starts that learned potentials proposed, and r²SCAN+rVV10, optB88-vdW and RPBE are single points on those structures. optB88-vdW is close kin to rev-vdW-DF2, so their agreement shows little, and RPBE has no dispersion, so it binds large fragments too weakly. A star marks what is adsorbed. Each fragment is alone in its cell on a clean face, where a film that grows is crowded and rough. Energies are electronic, with no zero-point energy unless they say so. The slab is Ru64, with its lowest 32 atoms held, in a cell of 1.02 nm² by 25 Å, with a dipole correction. Its k-mesh is 2×2 shifted for structures and 3×3 shifted for energies, which are extrapolated from a Gaussian smearing of 0.2 eV. Each energy had a search for lower electronic states. rev-vdW-DF2's also tested for a magnet, and the other methods have spin only where it found one. Wavenumbers are with the slab held still, so by the reduced mass the stretch of a bond to one of its atoms is too low, by up to about half where that atom is much the lighter. Reactants and products are each at their lowest found, and apart, from runs that aren't among those timed here. Atoms count as bonded within 1.22 times the sum of their covalent radii plus 0.1 Å, and hollows of different stacking aren't told apart.", "search": "The learned potential PET-MAD began 18 scans and 40 guesses with the bonds half made, and refined the lowest, which it also tried at 24 other places. Another learned potential climbed from 32 copies of the lowest tops. DFT tried 2 of the lowest paths, and a lower one may exist. Moves between sites and conformers are taken to be faster than the step. One calculator jumped between all these structures, which is the likely cause of any warning on its trajectory's energy.", "known_errors": ["Against 15 barriers of small molecules on Ru, Rh, Ir and NiAl, derived from measurements (three are those of functionals that match molecular beams, one of them RPBE), the mean absolute error was 0.41 eV (46% of the mean size) in rev-vdW-DF2, 0.50 (55%) in r²SCAN+rVV10, 0.35 (39%) in optB88-vdW and 0.16 (18%) in RPBE. On average rev-vdW-DF2 put the 7 from the gas 0.56 eV (77%) too low, the 5 splittings on the surface 0.29 eV (31%) too low and the 3 recombinations 0.28 eV (22%) too high. In rev-vdW-DF2, 29 differences between them of over 0.2 eV (0.87 on average) were 58% off, and 86% had the right sign. So rev-vdW-DF2 missed our pass mark (0.2 eV and 25%, with differences under 50% off and 85% right in sign). RPBE met it. Trends between faces are barely tested. No measured case had a halogen, a precursor or a large ligand, or was on Mo or a silicide.", "In all 26 whole reactions that were checked against tabulated enthalpies (of metal halides, carbonyls and RuO₄), all four methods put the way from the gaseous precursor to the film too far uphill, by a mean 1.6 to 1.9 eV a molecule (47% to 57% of the mean size). Their spread doesn't show this error, and how it's shared among the steps is unknown.", "A random 162 steps were searched again on PET-MAD alone, about three times as hard and from another seed. In rev-vdW-DF2 its top was over 0.1 eV lower (about 14% of a typical barrier) in 24, and that much higher in 11. Only 10 of the lower ones were converged saddles that lead to the products, and those were at most 0.5 eV lower.", "As a test of the program alone, VASP made r²SCAN+rVV10 single points on the same structures for 1099 steps of smaller fragments without spin. Its barriers differed from our DFT code's by a mean 0.004 eV (0.6% of their mean size), and by at most 0.03."], "outcome": "The top is a saddle that was converged on DFT's forces, with a negative curvature along its mode. DFT relaxations from its two sides gave the structures before and after it. Those could stop at 0.05 eV/Å, so either may be a shelf and no true minimum.", "top_above_the_reactants_eV": {"rev-vdW-DF2": 0.35, "r²SCAN+rVV10": 0.25, "optB88-vdW": 0.39, "RPBE": 0.75, "range": "0.50 eV, 115% of their mean size (0.14 eV without RPBE)"}, "reaction_energy_eV": {"rev-vdW-DF2": -0.43, "r²SCAN+rVV10": -0.46, "optB88-vdW": -0.29, "RPBE": 0.16, "range": "0.62 eV, 185% of their mean size (0.17 eV without RPBE)", "signs": "differ, but only by RPBE's"}, "rates": {"about": "By transition-state theory, at kT/h over the highest in free energy of the top and the two sides, with no tunnelling, diffusion or count of equivalent paths. Where two fragments meet, a constant is per site, and is to be multiplied by both coverages. The adsorbate's atoms vibrate harmonically on a rigid slab, with imaginary modes and those under 50 cm⁻¹ raised to that, which understates the entropy of what is loosely bound.", "°C": [200, 300, 400], "forward": {"rev-vdW-DF2_zero_point_change_to_the_top_eV": -0.05, "rev-vdW-DF2_prefactor_over_the_top_at_300_°C_per_s": "7.1e+11", "log10_rate_constant_per_s": {"rev-vdW-DF2": [8.6, 9.2, 9.6], "r²SCAN+rVV10": [9.7, 10.1, 10.3], "optB88-vdW": [8.1, 8.8, 9.3], "RPBE": [4.4, 5.7, 6.6], "range": [5.3, 4.4, 3.7], "range_without_RPBE": [1.6, 1.3, 1.0]}}, "backward": {"rev-vdW-DF2_zero_point_change_to_the_top_eV": 0.0, "rev-vdW-DF2_prefactor_over_the_top_at_300_°C_per_s": "1.5e+13", "log10_rate_constant_per_s": {"rev-vdW-DF2": [4.8, 6.3, 7.3], "r²SCAN+rVV10": [5.5, 6.9, 7.9], "optB88-vdW": [5.8, 7.1, 8.1], "RPBE": [6.9, 8.0, 8.8], "range": [2.1, 1.7, 1.5], "range_without_RPBE": [1.0, 0.8, 0.8]}}}, "in_rev-vdW-DF2": {"apart": {"Zn(C2H5)*": "Zn to 3 Ru", "Zn*": "Zn to 3 Ru", "C2H5*": "C to 3 Ru; H to 1 Ru (×2)"}, "along_the_path": {"before": {"eV_against_the_top_on_the_structures_mesh": -0.36, "parting_Zn1–C2_Å": 1.98, "bonded": "Zn to 3 Ru"}, "top": {"eV_against_the_top_on_the_structures_mesh": 0.0, "parting_Zn1–C2_Å": 2.08, "bonded": "Zn to 3 Ru"}, "after": {"eV_against_the_top_on_the_structures_mesh": -0.53, "parting_Zn1–C2_Å": 3.34, "bonded": "Zn to 3 Ru; C to 2 Ru; H to 1 Ru"}}, "at_the_top": {"bonds_to_the_slab_Å": {"Zn1–Ru(s)": [2.52, 2.52, 2.63]}, "own_bonds_Å": {"Zn1–C2": 2.08, "C2–H3": 1.11, "C2–H4": 1.11, "C2–C5": 1.52, "C5–H6": 1.11, "C5–H7": 1.1, "C5–H8": 1.1}, "bader_charge_e": 0.12, "bader_charges_e": {"Zn1": 0.39, "C2": -0.31, "H3": 0.01, "H4": 0.01, "C5": 0.03, "H6": -0.01, "H7": 0.0, "H8": -0.01}, "work_function_eV": {"clean": 5.3, "with_it": 4.63}, "d_band_centre_of_the_bonded_atoms_when_clean_eV": -1.46, "largest_move_of_a_slab_atom_Å": 0.09, "wavenumbers_cm-1": "92i 44 69 82 102 145 187 221 357 399 847 908 995 1085 1169 1350 1358 1408 1426 2855 2868 2875 2940 2980", "structure_Å": "Zn1 0.00 0.00 1.99; C2 0.27 1.92 2.73; H3 0.95 2.65 2.25; H4 0.91 1.46 3.51; C5 -0.97 2.58 3.31; H6 -1.47 3.22 2.56; H7 -0.71 3.23 4.17; H8 -1.73 1.86 3.65; Ru(s) -1.29 -0.85 0.00; Ru(s) 1.53 -0.84 0.01; Ru(s) 0.14 1.61 0.06"}}, "run_times": ["a search for a fragment's poses with the learned potential PET-MAD (72 atoms): 352 s on 16 vCPUs (AMD EPYC).", "a search for a step's saddles with the learned potential PET-MAD (72 atoms): 1,049 s on 16 vCPUs (Intel Xeon).", "rev-vdW-DF2 search for a saddle and its ends in our DFT code, with the learned potential PET-MAD choosing the steps (72 atoms): 538 s on 16 vCPUs (AMD EPYC).", "rev-vdW-DF2 relaxation of a slab in our DFT code (64 atoms): 29 s on 16 vCPUs (AMD EPYC).", "rev-vdW-DF2 single point on a slab in our DFT code, with a search for lower electronic states, 3 runs (64 to 72 atoms): 18 to 319 s each on 16 vCPUs (AMD EPYC).", "r²SCAN+rVV10 single point on a slab in our DFT code, with a search for lower electronic states, 2 runs (64 to 72 atoms): 115 to 189 s each on 16 vCPUs (AMD EPYC).", "optB88-vdW single point on a slab in our DFT code, with a search for lower electronic states, 2 runs (64 to 72 atoms): 35 to 59 s each on 16 vCPUs (AMD EPYC).", "RPBE single point on a slab in our DFT code, with a search for lower electronic states, 2 runs (64 to 72 atoms): 31 to 83 s each on 16 vCPUs (AMD EPYC, Intel Xeon).", "searches for saddles and their ends with a learned potential, and not DFT (72 atoms): 25 s on one shared H100.", "rev-vdW-DF2 force constants of an adsorbate by finite differences in our DFT code, 2 runs (72 atoms): 361 to 1,159 s each on 16 vCPUs (AMD EPYC, Intel Xeon)."]}